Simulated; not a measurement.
{"formula": "As2Te3", "space_group": "C2/m", "property": "the elastic constants, and the bulk, shear and Young's moduli", "method": {"name": "small strains, starting from the crystal as relaxed in r²SCAN", "program": "VASP 6.6.1", "run_in": "r²SCAN", "as_run": ["VASP strained the relaxed crystal, in r²SCAN."], "by_quantity": ["bulk modulus: r²SCAN, Hill's mean"], "in_general": "The cell is strained slightly along each independent direction, its atoms are relaxed, and the elastic constants are read from the stresses, in the ground state's own method and magnetic order. The moduli are Hill's means for a dense polycrystal at 0 K. They say how a perfect crystal gives at first, and nothing of when it yields or breaks. Our DFT code, VASP or ABINIT gives the forces and stresses, and our own scripts fit the constants to them. Outside our DFT code they also relax the atoms, and they correct VASP's stress for its cutoff.", "caveats": ["The moduli of chains, molecules or separate atoms can depend strongly on how dispersion forces are treated. In our tests on seven such crystals, rVV10 multiplied r²SCAN's bulk modulus by 1.0 to 2.1, most in a noble gas and least in those with hydrogen bonds."]}, "notes": ["VASP strained the relaxed crystal, in r²SCAN.", "The moduli of chains, molecules or separate atoms can depend strongly on how dispersion forces are treated. In our tests on seven such crystals, rVV10 multiplied r²SCAN's bulk modulus by 1.0 to 2.1, most in a noble gas and least in those with hydrogen bonds."], "caution": "Some of these results are doubtful; see the notes after them.", "values": {"bulk_modulus_in_GPa": 18, "shear_modulus_in_GPa": 13, "Young's_modulus_in_GPa": 31}, "structure": {"cell": {"a": 15.045, "b": 4.029, "c": 10.179, "beta": 94.01}, "sites": [["As", "4i", 0.122, 0, 0.4336], ["As", "4i", 0.2926, 0, 0.8593], ["Te", "4i", 0.1318, 0, 0.9722], ["Te", "4i", 0.278, 0, 0.3318], ["Te", "4i", 0.4587, 0, 0.7111]], "relaxed_in": "r²SCAN", "starting_structure": "a measured one from the Crystallography Open Database"}, "notes_on_the_results": {"notes": ["Elastic constants in GPa (atoms relaxed under strains of about 1%, x along a and y in the plane of a and b): C₁₁ = 24.0, C₁₂ = 5.4, C₁₃ = 4.1, C₂₂ = 83.9, C₂₃ = 18.7, C₃₃ = 32.9, C₄₄ = 27.2, C₅₅ = 9.1, C₆₆ = 5.4, C₁₅ = −3.0, C₂₅ = 4.6, C₃₅ = −2.9, C₄₆ = 3.0.", "A polycrystal, by Hill's mean: bulk modulus 18.3 GPa, shear modulus 12.8 GPa, Young's modulus 31.2 GPa, Poisson's ratio 0.22. The crystal is so anisotropic that the mean is only a rough guide, since Reuss's and Voigt's bounds put the bulk modulus between 14.8 and 21.9 GPa and the shear modulus between 9.8 and 15.8 GPa."]}, "run_times": {"this_calculation": ["The learned potential PET-OMat, finite-difference Hessian to precondition DFT's relaxation, 9 runs (10 atoms): 8 to 11 s each on 4 vCPUs, summing to 84 s.", "VASP, r²SCAN relaxation in a fixed cell for the elastic constants, 5 runs (10 atoms, 160 k-points): from 7.7 min (3 steps) to 13 min (4 steps) on 16 vCPUs, summing to 52 min.", "VASP, r²SCAN relaxation in a fixed cell for the elastic constants, 4 runs (10 atoms, 160 k-points): from 5.7 min (4 steps) to 13 min (5 steps) on 32 vCPUs (AMD EPYC), summing to 36 min.", "VASP, r²SCAN single point for the elastic constants (10 atoms, 160 k-points): 2.8 min on 16 vCPUs (AMD EPYC).", "Together these used 34 vCPU-hours."]}}